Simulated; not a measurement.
{"formula": "Sc2IrPt", "space_group": "P4/mmm", "property": "relaxed structure and formation energy", "method": {"name": "r²SCAN", "program": "our DFT code", "known_error": "On alloys and other crystals with few anions or none in our tests, it missed measured formation enthalpies by 0.05 eV per atom and volumes by 1.5% on average. Its competing phases and elements may have used one too. Put on one zero, their energies agreed within 0.13 meV per atom in nine of ten, but about one magnetic run in fifty ended in another state."}, "notes": ["A learned potential took the relaxation's first steps, and DFT finished it. No distortion of lower symmetry was looked for, except any that an order of spins or orbitals brings, so the crystal may be unstable against one.", "The values with spin–orbit coupling rest on a further run, with no atom moved. All the others leave it out. In our tests on six compounds, our DFT code and VASP differed by 0.01 eV per atom on average in the coupling's effect on the formation energy.", "The hull is built from a list of measured and predicted phases of these elements, in the same method. Most of those were relaxed by a learned potential and then loosely by DFT, which in a few left the potential's cell as it was.", "In our tests the cohesive energies of 22 transition metals missed by 0.4 eV per atom on average, and a compound carries its elements' errors in proportion.", "The states at the Fermi level are averaged over about 0.1 eV.", "The formation energy is relative to hcp Sc (ferromagnetic in r²SCAN, unlike the real metal; the moments lower that metal by about 40 meV per Sc atom), fcc Ir and fcc Pt."], "caution": "Some of these results are doubtful; see the notes after them.", "structure": {"cell": {"a": 3.189, "c": 6.737}, "sites": [["Sc", "2g", 0, 0, 0.2456], ["Ir", "1c", 0.5, 0.5, 0], ["Pt", "1d", 0.5, 0.5, 0.5]], "relaxed_in": "r²SCAN", "before_relaxation": {"source": "a calculated one from the Alexandria database", "space_group": "P4/mmm", "cell": {"a": 3.235, "c": 6.651}, "sites": [["Sc", "2g", 0, 0, 0.2448], ["Ir", "1c", 0.5, 0.5, 0], ["Pt", "1d", 0.5, 0.5, 0.5]]}}, "values": {"formation_energy_eV_per_atom": -1.208, "energy_above_hull_meV_per_atom": 13, "cohesive_energy_eV_per_atom": 6.42, "band_gap_eV": 0.0, "states_at_fermi_level_per_eV_per_atom": 0.41, "unenhanced_sommerfeld_coefficient_mJ_per_K2_per_mol_of_atoms": 0.97, "density_g_per_cm3": 11.56, "volume_Å3_per_atom": 17.13, "magnetic_order": "none", "formation_energy_with_spin_orbit_eV_per_atom": -1.185, "band_gap_with_spin_orbit_eV": 0.0, "states_at_fermi_level_with_spin_orbit_per_eV_per_atom": 0.38, "dimensions_of_bonding": 3, "is_polar": false, "nearest_neighbours_Å": {"Sc–Ir": 2.8, "Sc–Pt": 2.83}, "neighbours": {"Sc": "4 Ir at 2.80 Å, 4 Pt at 2.83 Å and 6 Sc (4 at 3.19, 1 at 3.31 and 1 at 3.43 Å)", "Ir": "8 Sc at 2.80 Å and 4 Ir at 3.19 Å", "Pt": "8 Sc at 2.83 Å and 4 Pt at 3.19 Å"}, "shortest_distances_of_other_pairs_Å": {"Ir–Pt": 3.37}, "lowest_mixture_of_other_formulas": [{"formula": "ScIr", "space_group": "Pm-3m", "share_of_atoms": 0.5, "formation_energy_eV_per_atom": -1.122, "structure_is_from": "the Materials Project"}, {"formula": "ScPt", "space_group": "Cmcm", "share_of_atoms": 0.5, "formation_energy_eV_per_atom": -1.32, "structure_is_from": "OQMD"}], "energy_above_that_mixture_meV_per_atom": 13}, "notes_on_the_results": {"notes": ["The ScPt in the mixture lies 15 meV per atom below a measured form, which is in space group Pm-3m (COD 1523662).", "Learned potentials relaxed some other structures of this formula and put them higher, and DFT didn't calculate them, so one may still be lower. The nearest is in space group Fm-3m, and is estimated to lie about 30 meV per atom higher.", "The relaxed crystal is itself among the listed phases, one from Alexandria.", "No lower state came from starting with parallel or opposed spins."]}, "run_times": {"relaxation_and_ground_state": ["The learned potential PET-MAD, first guess at the structure, which DFT may not use (4 atoms): 9 s on 4 vCPUs (Intel Xeon).", "Our DFT code, r²SCAN single point, 10 runs: from 5 s (4 atoms, 512 k-points, light settings) to 18 s (8 atoms, 256 k-points, spin-polarised, light settings) on 4 vCPUs (AMD EPYC), summing to 1.7 min.", "Our DFT code, r²SCAN relaxation (4 atoms, 512 k-points, 7 steps): 15 s on 4 vCPUs (AMD EPYC).", "Our DFT code, r²SCAN relaxation (4 atoms, 3,072 k-points, 8 steps): 12 s on 16 vCPUs (AMD EPYC).", "Our DFT code, r²SCAN single point with band energies (4 atoms, 576 k-points, bands at 288 k-points): 14 s on 4 vCPUs (AMD EPYC).", "Our DFT code, r²SCAN single point with density of states (4 atoms, 2,000 k-points): 14 s on 4 vCPUs (AMD EPYC).", "Our DFT code, r²SCAN+SOC single point with density of states (4 atoms, 2,000 k-points): 15 s on 16 vCPUs (AMD EPYC).", "Together these used 17 vCPU-minutes."]}}